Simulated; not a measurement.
{"formula": "C16H10CdCl2N10S2", "space_group": "P-1", "property": "relaxed structure and formation energy", "method": {"name": "r²SCAN+rVV10", "program": "dft", "known_error": "On molecular and organic crystals with hydrogen in our tests, none with a Hubbard U, it put 14 formation energies 0.1 eV per atom below their measured enthalpies, and made volumes 5% too small, on average. Its competing phases and elements may have used one too. Put on one zero, their energies agreed within 0.13 meV per atom in nine of ten, but about one magnetic run in fifty ended in another state."}, "notes": ["The hull is built from a list of measured and predicted phases of these elements, in the same method. Most of those were relaxed by a learned potential and then loosely by DFT, which in a few left the potential's cell as it was.", "The formation energy leaves out zero-point energy, which matters with so much hydrogen.", "An organic compound can lie far above the hull and still keep, since its bonds change only over high barriers.", "The groups are judged by their atoms' distances, and leave out bonds to metals.", "A label such as C1 counts that element's sites, in the structure's order.", "Our list of phases has no other structure of this formula, so none was compared.", "The gap in r²SCAN+rVV10 is typically 20 to 30% too narrow, by our tests."], "values": {"formation_energy_eV_per_atom": 0.027, "energy_above_hull_meV_per_atom": 308, "cohesive_energy_eV_per_atom": 4.97, "band_gap_eV": 2.86, "gap_is_direct": false, "least_direct_gap_eV": 2.96, "density_g_per_cm3": 1.92, "volume_Å3_per_atom": 12.43, "magnetic_order": "none", "covalent_groups_of_non_metals_per_formula_unit": {"C7H5ClN4": 2, "CNS": 2}, "dimensions_of_bonding": 1, "is_polar": false, "nearest_neighbours_Å": {"C–H": 1.08, "C–N": 1.18, "C–S": 1.63, "C–Cl": 1.74, "Cd–N": 2.3}, "neighbours": {"Cd": "4 N (2 at 2.30 and 2 at 2.32 Å) and 2 S at 2.79 Å [CdN₄S₂ octahedron]", "C1 and C7": "1 H at 1.08 Å and 2 N at 1.31 to 1.36 Å (N–C–N 109 to 114°)", "C2, C4 and C6": "1 H at 1.08 Å and 2 C at 1.38 to 1.39 Å (C–C–C 117 to 120°)", "C3": "2 N at 1.33 and 1.42 Å and 1 C at 1.38 Å", "C5": "1 N at 1.32 Å, 1 C at 1.39 Å (N–C–C 125°) and 1 Cl at 1.74 Å", "C8": "1 N at 1.18 Å and 1 S at 1.63 Å (N–C–S 179°)", "N1": "2 C at 1.32 and 1.36 Å (104° apart) and 1 Cd at 2.32 Å", "N2": "2 C at 1.34 and 1.42 Å and 1 N at 1.36 Å", "N3": "2 C at 1.32 and 1.33 Å (116° apart)", "N4": "1 C at 1.31 Å and 1 N at 1.36 Å (C–N–N 103°)", "N5": "1 C at 1.18 Å and 1 Cd at 2.30 Å (C–N–Cd 142°)", "H1, H2, H3, H4 and H5": "1 C at 1.08 Å", "S": "1 C at 1.63 Å and 1 Cd at 2.79 Å (C–S–Cd 96°)", "Cl": "1 C at 1.74 Å"}, "lowest_mixture_of_other_formulas": [{"formula": "C", "share_of_atoms": 0.385}, {"formula": "NH4Cl", "space_group": "P-43m", "share_of_atoms": 0.293, "formation_energy_eV_per_atom": -0.706, "structure_is_from": "the Materials Project"}, {"formula": "N2", "space_group": "P4_2/mnm", "share_of_atoms": 0.176, "formation_energy_eV_per_atom": -0.047, "structure_is_from": "the Materials Project"}, {"formula": "(NH4)2S5", "space_group": "P2_1/c", "share_of_atoms": 0.073, "formation_energy_eV_per_atom": -0.3, "structure_is_from": "the Materials Project"}, {"formula": "CdS", "space_group": "P6_3mc", "share_of_atoms": 0.049, "formation_energy_eV_per_atom": -0.786, "structure_is_from": "the Materials Project"}, {"formula": "C3H6N6", "space_group": "P2_1/c", "share_of_atoms": 0.024, "formation_energy_eV_per_atom": -0.23}], "energy_above_that_mixture_meV_per_atom": 308}, "measured": ["Measured at 298 K: a = 5.753 Å, b = 8.018 Å, c = 12.212 Å, α = 107.61°, β = 90.09° and γ = 91.95° (Yang and Sun, Acta Crystallographica E, 2008; COD 2219640). The relaxed volume is 5.0% smaller. In the measured cell, the relaxed fractional coordinates put every atom but H within 0.15 Å of its measured place, and every H within 0.21 Å. A measured place of H is often rough, above all where it was found with X-rays, which hardly see H and put it too near the atom that it is bonded to. One C atom's nearest N in the measured crystal lies at 1.15 Å, and in the relaxed one those two lie 1.18 Å apart. Either the calculation or the measurement may be at fault, since published coordinates are often much less sure than the cell.", "Measured: volume 13.09 Å³/atom (298 K, diffraction)."], "structure": {"cell": {"a": 5.709, "b": 7.663, "c": 12.187, "alpha": 107.05, "beta": 90.59, "gamma": 90.99}, "sites": [["Cd", "1a", 0, 0, 0], ["C", "2i", 0.0069, 0.1286, 0.2823], ["C", "2i", 0.0314, 0.394, 0.7127], ["C", "2i", 0.0689, 0.7914, 0.5085], ["C", "2i", 0.1655, 0.7196, 0.3127], ["C", "2i", 0.1673, 0.4044, 0.6207], ["C", "2i", 0.2198, 0.8158, 0.4258], ["C", "2i", 0.2993, 0.0348, 0.7726], ["C", "2i", 0.4993, 0.7625, 0.957], ["N", "2i", 0.1056, 0.9682, 0.8119], ["N", "2i", 0.1156, 0.8811, 0.626], ["N", "2i", 0.1226, 0.3149, 0.5122], ["N", "2i", 0.3125, 0.9855, 0.6601], ["N", "2i", 0.3229, 0.1848, 0.0708], ["H", "2i", 0.0789, 0.4727, 0.7996], ["H", "2i", 0.1696, 0.204, 0.287], ["H", "2i", 0.2774, 0.7309, 0.2438], ["H", "2i", 0.3736, 0.9035, 0.4479], ["H", "2i", 0.4309, 0.1201, 0.8283], ["S", "2i", 0.2532, 0.6905, 0.9972], ["Cl", "2i", 0.414, 0.547, 0.6488]], "relaxed_in": "r²SCAN+rVV10", "before_relaxation": {"source": "a measured one from the Crystallography Open Database", "space_group": "P-1", "cell": {"a": 5.753, "b": 8.018, "c": 12.212, "alpha": 107.61, "beta": 90.09, "gamma": 91.95}, "sites": [["Cd", "1a", 0, 0, 0], ["C", "2i", 0.0042, 0.1303, 0.2838], ["C", "2i", 0.0303, 0.3908, 0.7128], ["C", "2i", 0.0695, 0.7883, 0.5063], ["C", "2i", 0.1609, 0.7193, 0.3111], ["C", "2i", 0.1629, 0.4031, 0.6221], ["C", "2i", 0.2157, 0.8143, 0.4239], ["C", "2i", 0.2948, 0.0298, 0.7697], ["C", "2i", 0.4957, 0.7724, 0.9591], ["N", "2i", 0.1037, 0.9656, 0.8105], ["N", "2i", 0.1161, 0.8768, 0.6246], ["N", "2i", 0.1181, 0.3161, 0.5128], ["N", "2i", 0.3112, 0.9806, 0.6582], ["N", "2i", 0.3274, 0.1798, 0.0652], ["H", "2i", 0.0696, 0.4554, 0.7879], ["H", "2i", 0.1436, 0.1935, 0.2861], ["H", "2i", 0.2549, 0.731, 0.2518], ["H", "2i", 0.3444, 0.8913, 0.4426], ["H", "2i", 0.4058, 0.1035, 0.8178], ["S", "2i", 0.2423, 0.7056, 0.9961], ["Cl", "2i", 0.406, 0.5429, 0.6482]]}}, "notes_on_the_results": {"notes": ["DFT reaches this structure both by itself and after a learned potential has taken the relaxation's first steps. No distortion of lower symmetry was looked for, except any that an order of spins or orbitals brings, so the crystal may be unstable against one.", "Its volume ends 5% smaller than in the measured structure from which it began. The calculation leaves out thermal and zero-point expansion.", "The strongest bonds, judged by their lengths, form chains, and the shortest contact between those is H–H at 2.16 Å. Between atoms other than H it is N–Cl at 3.18 Å.", "The formation energy is relative to hcp Cd, graphite, N₂ molecules, H₂ molecules, orthorhombic S₈ and Cl₂ molecules.", "No moments survive from a start with parallel spins.", "The band gap is indirect, from the zone-boundary point k = (0.5, 0, −0.5) to the zone-boundary point k = (0.5, −0.5, 0.5). The least direct gap lies at the zone-boundary point k = (0, 0.5, −0.5). Here k is in the reciprocal axes of the conventional cell."]}, "run_times": {"relaxation_and_ground_state": ["The learned potential PET-MAD, first guess at the structure, which DFT may not use (41 atoms): 20 s on 4 vCPUs (Intel Xeon).", "r²SCAN+rVV10 single point, 2 runs (41 atoms, 24 k-points, spin-polarised): 13 to 14 s each on 16 vCPUs (AMD EPYC).", "r²SCAN+rVV10 relaxation, 5 runs (41 atoms): from 12 s (24 k-points, 2 steps) to 43 s (24 k-points, 18 steps) on 16 vCPUs (AMD EPYC), summing to 2.1 min.", "r²SCAN+rVV10 single point with band energies, 3 runs (41 atoms, 24 k-points): from 14 s (bands at 60 k-points) to 22 s (bands at 67 k-points) on 16 vCPUs (AMD EPYC), summing to 58 s.", "Together these used 57 vCPU-minutes."]}}